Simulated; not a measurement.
{"formula": "HfZr3Ir2", "space_group": "Pmc2_1", "property": "optical response and colour of a metal", "method": {"name": "r²SCAN", "program": "dft", "known_error": "In our tests on 21 metals, its reflectance near 633 nm missed the measured one by 4 percentage points in the median, but by 19 to 28 in copper, TiN and AuAl₂, and in an earlier test by 38 in VN."}, "notes": ["The spectrum is that of independent particles, without local fields or spin–orbit coupling. The free electrons' damping isn't calculated, but taken as 0.1 eV. The transitions between bands are smeared by 0.1 eV, and their lifetimes, which would smooth peaks and dips, are left out.", "A reflectance is a flat surface's at normal incidence, and the colour is that of its mirror reflection in daylight. They and ε are means over polarisations. The film is free-standing and has that mean ε, and the sunlight is AM1.5G. The sphere is far smaller than the wavelength, and a value for a range is a mean over photon energy.", "The lowest plasmon is taken as the first energy at which ε₁ rises through zero with an ε₂ under 2, or under 5 if that zero is sharp. The strongest peak of energy loss can lie far higher. Over 8 eV ε₁ often grazes zero, so the plasmon can be many eV wide, and another zero could have counted. Its energy hasn't been tested against measurement."], "structure": {"cell": {"a": 4.503, "b": 8.203, "c": 6.622}, "sites": [["Hf", "2a", 0, 0.0762, 0], ["Zr", "2a", 0, 0.3347, 0.3562], ["Zr", "2b", 0.5, 0.164, 0.6575], ["Zr", "2b", 0.5, 0.4218, 0.0141], ["Ir", "2a", 0, 0.3347, 0.7632], ["Ir", "2b", 0.5, 0.1614, 0.2503]], "relaxed_in": "r²SCAN", "starting_structure": "a calculated one from the Alexandria database"}, "values": {"unscreened_plasma_energy_of_free_electrons_eV": 3.09, "least_unscreened_plasma_energy_over_polarisations_eV": 2.71, "polarisation_of_plasmon_and_onset": "along c", "lowest_plasmon_eV": 14.58, "interband_onset_eV": null, "reflectance_percent": {"450 nm": 44, "550 nm": 48, "633 nm": 51, "650 nm": 51}, "permittivity_at_633_nm": {"ε1": 4.2, "ε2": 20}, "interband_ε2": {"0.5 eV": 44, "0.75 eV": 32, "1 eV": 27, "1.25 eV": 27, "1.5 eV": 25, "2 eV": 20, "3 eV": 15, "5 eV": 13}, "colour_CIELAB": {"L*": 75, "a*": 2, "b*": 4, "C*": 4}, "sunlight_absorbed_by_an_opaque_piece_percent": 48, "daylight_through_a_10_nm_film_percent": 25, "width_of_hyperbolic_range_eV": 0.0, "absorption_of_a_small_sphere_in_water_um2_per_um3": {"400 to 700 nm": 13, "700 to 1350 nm": 4.9}, "mean_interband_ε2_from_800_to_2500_nm": 30}, "ground_state": {"method": "r²SCAN", "program": "dft", "energy_above_hull_meV_per_atom": 24, "magnetic_order": "none"}, "notes_on_the_results": {"notes": ["The free electrons' plasma energy is 3.09 eV (3.2 along a, 2.7 along b and 3.3 along c). The plasmon is given for light polarised along c, where the crystal conducts best. That polarisation's ε₁ first rises through zero at 0.71 eV, but with an ε₂ of 40 that is too damped to count as a plasmon. The lowest zero that is sharp, or has little loss, is the plasmon at 14.58 eV.", "Up to 8 eV, the mean ε₂ of the transitions between bands has a local peak of 18 at 3.9 eV. For light polarised along c, the ε₂ of the transitions between bands is already over 1 at 0.3 eV, the lowest energy that is looked at, so no onset is given. A clear window, in which it stays under 1 just above the plasmon, is looked for only where the plasmon lies under 5 eV.", "At 633 nm, depending on the polarisation, it reflects 47% along a, 52% along b and 52% along c, a contrast of 5 points.", "The absorption of a small sphere of it in water has no strong, clear peak between 0.5 and 5 eV, but rises to 41 μm² per μm³ by 5 eV. The sphere's plasmon needs ε₁ near −3.5 and a small ε₂.", "From 0.60 eV to 0.88 eV, ε₁ is negative for one polarisation and positive for another, and that is the widest of several such stretches. But to count as hyperbolic it has to be larger in size than ε₂ in both, and no such range is 0.05 eV wide. Within that stretch it comes nearest at 0.81 eV, where ε is −5.4 + 27i along a, 6.3 + 30i along b and 3.9 + 36i along c."]}, "run_times": {"this_property": ["r²SCAN single point with independent-particle optics (12 atoms, 240 k-points, 120-point k-mesh for the optics, 229 bands, k·p interpolation between the k-points): 3.9 min on 4 vCPUs (Intel Xeon)."]}}